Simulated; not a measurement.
{"reaction": "CdF2 → CdF + F", "what": "Loss of F from cadmium difluoride as a radical, in the gas", "about": "Each species is calculated as one uncharged molecule in vacuum, in its lowest form found, whatever its form in a real solid, liquid or vapour. Molecules are chosen to fill series, and some have never been made.", "series": ["Loss of F from MF2 as a radical, in the gas", "Loss of X from CdX2 as a radical, in the gas"], "method": {"program": "The DFT code, in Gaussian basis sets, with all electrons and scalar relativity (X2C).", "structures": "Shapes, conformers and spins were searched with the learned potential OrbMol-v2. The lowest few of each spin were then relaxed in PBE0-D3(BJ), which also gave the harmonic vibrations. That used x2c-TZVPPall on C and H, and the energies' basis on other atoms.", "energies": "Single points on those structures, each with a search for lower electronic states, in x2c-TZVPPall (quadruple zeta from K on) with added diffuse functions, and with no counterpoise correction. Open shells are unrestricted, and so is a singlet where that lowers it. Each species has the spin that is lowest in ωB97M-V, which is the main method. ωB97M(2) is a double hybrid.", "CCSD(T)": "On restricted Hartree–Fock orbitals, in x2c-TZVPPall, plus MP2's change on going to x2c-QZVPPall with added diffuse functions. Hf to Hg instead have cc-pwCVTZ-PP and cc-pwCVQZ-PP, with core potentials. The valence is correlated, with any shells just under it, and the rest is frozen. It isn't extrapolated to a complete basis.", "thermal_terms": "An ideal gas at 1 bar, of rigid rotors with PBE0-D3(BJ)'s unscaled harmonic vibrations. The entropy of modes under about 100 cm⁻¹ is damped by Grimme's formula. Only one conformer counts, so entropies and free energies of floppy molecules are rough. All the methods share these terms, and the spin–orbit shift.", "charges_and_bond_orders": "Intrinsic charges and spin populations come from the DFT code's own form of intrinsic atomic orbitals, and bond orders are Wiberg–Mayer indices in similar orbitals.", "spin_orbit_coupling": "Its shift is that of self-consistent two-component PBE0, in a triple-zeta basis with spin–orbit core potentials on heavy atoms. A light degenerate radical has its first-order lowering instead, and a free F, Cl or Br atom has its hydride's shift plus that lowering (an atom's from the DFT code's built-in PBE atom)."}, "check_against_measurements": "On 36 measured main-group bond enthalpies (nearly all to H, halogens or alkyls, and none of them to Ga or In), ωB97M-V is off by a mean of 10 kJ/mol (3.1%), and passes the marks that were set beforehand. Its changes between like molecules are 18% off, and 40 of the 40 clear ones have the right sign. The other methods' mean errors are PBE0-D3(BJ) 4.7% on 39, r²SCAN-D4 5.4% on 39, ωB97M(2) 3.3%, CCSD(T) 3.3% on 38. Cases that the two ωB97M functionals were probably fitted to don't count for those.", "check_of_the_search": "Of 139 random reactions that were searched again, with 2.5 times the effort and other random starts, 0 of 263 species and 2 of 32 saddles came out over 4 kJ/mol lower. The largest fall in a barrier was 41 kJ/mol (13%). The reaction enthalpies moved by a mean of 0.1 kJ/mol (0.04%). That leaves out 1 whose repeat hadn't ended.", "products_less_reactants": {"enthalpy_at_298_K_kJ_per_mol": {"ωB97M-V": 436.0, "PBE0-D3(BJ)": 416.7, "r²SCAN-D4": 428.6, "ωB97M(2)": 427.5, "CCSD(T)": 427.1}, "agreement": "The 5 values agree on its sign. They span 19 kJ/mol, or 4% of ωB97M-V's.", "its_parts_kJ_per_mol": {"ωB97M-V electronic energy": 440.6, "spin–orbit shift": -1.6, "PBE0-D3(BJ) zero-point energy": -5.8, "heating to 298 K": 2.7}, "PBE0-D3(BJ)_entropy_at_298_K_J_per_mol_K": 138, "ωB97M-V_Gibbs_energy_at_1_bar_kJ_per_mol": {"298 K": 395, "500 K": 367, "700 K": 338}, "D3(BJ)_dispersion's_part_of_PBE0's_value_kJ_per_mol": 1.1}, "the_broken_bond_in_PBE0-D3(BJ)": {"ligand": "F", "distances_Å": {"Cd–F": 1.919}, "bond_order": 0.41, "relaxed_force_constant_N_per_m": 346, "ligand's_intrinsic_charge_e": -0.76, "ligand's_Bader_charge_e": -0.68, "electronic_energy_to_part_the_unrelaxed_fragments_kJ_per_mol": 425, "their_relaxation_afterwards_kJ_per_mol": {"the rest": -5, "the ligand": 0}}, "ceilings_on_the_rate": {"method": "A rough ceiling, as no path was searched: the equilibrium constant, times the rate at which the two products would rejoin if every collision of hard spheres 5 Å across did so, and at most kT/h. A barrier to rejoining, a change of spin or the need to line up makes the real rate lower, perhaps by powers of ten. It's the forward rate alone, in the high-pressure limit, so a small molecule at a reactor's pressure can be far slower, and a surface far faster. The rates aren't checked against measurements, and an error of 10 kJ/mol changes one 8-fold at 300 °C. The methods share their entropies, whose error can be tenfold too, and isn't in the spread.", "200 °C": {"log10_of_the_rate_per_s": {"ωB97M-V": -30.9, "PBE0-D3(BJ)": -28.8, "r²SCAN-D4": -30.1, "ωB97M(2)": -30.0, "CCSD(T)": -29.9}, "spread_across_methods_in_powers_of_ten": 2.1, "in_ωB97M-V": {"set_by": "the products' parting", "ΔH_kJ_per_mol": 436, "log10_of_the_prefactor_of_exp(−ΔH/RT)_per_s": 17.2}}, "300 °C": {"log10_of_the_rate_per_s": {"ωB97M-V": -22.5, "PBE0-D3(BJ)": -20.8, "r²SCAN-D4": -21.9, "ωB97M(2)": -21.8, "CCSD(T)": -21.7}, "spread_across_methods_in_powers_of_ten": 1.8, "in_ωB97M-V": {"set_by": "the products' parting", "ΔH_kJ_per_mol": 436, "log10_of_the_prefactor_of_exp(−ΔH/RT)_per_s": 17.2}}, "400 °C": {"log10_of_the_rate_per_s": {"ωB97M-V": -16.7, "PBE0-D3(BJ)": -15.2, "r²SCAN-D4": -16.1, "ωB97M(2)": -16.0, "CCSD(T)": -16.0}, "spread_across_methods_in_powers_of_ten": 1.5, "in_ωB97M-V": {"set_by": "the products' parting", "ΔH_kJ_per_mol": 436, "log10_of_the_prefactor_of_exp(−ΔH/RT)_per_s": 17.2}}}, "species": [{"species": "CdF2", "name": "cadmium difluoride", "formula": "CdF2", "spin": "singlet", "starts_relaxed": {"by the learned potential": 8, "by DFT, until clearly higher": 3}, "in_PBE0-D3(BJ)": {"bonds_to_the_centre": [{"ligand": "F", "count": 2, "distances_Å": {"Cd–F": 1.919}, "bond_order": 0.41, "relaxed_force_constant_N_per_m": 346, "ligand's_intrinsic_charge_e": -0.76}], "angles_degrees": {"F–Cd–F": [180]}, "centre's_charge_e": {"intrinsic": 1.51, "Bader": 1.35}, "dipole_moment_D": 0.01, "highest_filled_level_eV": -10.13, "orbital_gap_eV": 7.75, "zero_point_energy_kJ_per_mol": 8.8, "entropy_at_298_K_J_per_mol_K": 263, "strongest_harmonic_infrared_bands_[cm⁻¹,km/mol]": [[138, 68], [652, 115]], "atoms_Å": "Cd 0.000 0.000 0.000; F -1.590 0.360 1.013; F 1.592 -0.360 -1.010"}}, {"species": "CdF", "name": "cadmium monofluoride", "formula": "CdF", "spin": "doublet", "⟨S²⟩_in_ωB97M-V": 0.753, "starts_relaxed": {"by the learned potential": 8, "by DFT, until clearly higher": 1}, "in_PBE0-D3(BJ)": {"bonds_to_the_centre": [{"ligand": "F", "count": 1, "distances_Å": {"Cd–F": 1.993}, "bond_order": 0.38, "relaxed_force_constant_N_per_m": 250, "ligand's_intrinsic_charge_e": -0.83}], "centre's_charge_e": {"intrinsic": 0.83, "Bader": 0.71}, "centre's_intrinsic_spin_population": 0.83, "dipole_moment_D": 3.69, "highest_filled_level_eV": -6.68, "orbital_gap_eV": 2.9, "zero_point_energy_kJ_per_mol": 3.1, "entropy_at_298_K_J_per_mol_K": 242, "strongest_harmonic_infrared_bands_[cm⁻¹,km/mol]": [[511, 74]], "atoms_Å": "Cd 0.000 0.000 0.000; F -1.622 0.344 1.105"}}, {"species": "F", "name": "fluorine atom", "formula": "F", "smiles": "[F]", "spin": "doublet", "⟨S²⟩_in_ωB97M-V": 0.752}], "run_times": ["search over shapes, conformers and spins, with the learned potential OrbMol-v2, 2 runs (2 to 3 atoms): 8 to 10 s each on 4 vCPUs (AMD EPYC).", "PBE0-D3(BJ) relaxations and vibrations, in the DFT code, 3 runs (1 to 3 atoms): 4 to 76 s each on 4 vCPUs (AMD EPYC).", "single points in four functionals, with PBE0's charges and bond orders, in the DFT code, 3 runs (1 to 3 atoms): 3 to 34 s each on 4 vCPUs (AMD EPYC).", "PBE0 single points without and with spin–orbit coupling, in the DFT code, 3 runs (2 to 3 atoms): 3 to 17 s each on 4 vCPUs (AMD EPYC).", "CCSD(T) in a triple-zeta basis, and MP2 in a quadruple-zeta one, in the DFT code, 3 runs (1 to 3 atoms): 4 to 16 s each on 4 vCPUs (AMD EPYC).", "PBE0-D3(BJ) single points of the two unrelaxed fragments, in the DFT code (2 atoms): 7 s on 4 vCPUs (AMD EPYC)."]}